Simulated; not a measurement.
{"formula": "ScNi2Sn", "space_group": "Fm-3m", "property": "relaxed structure and formation energy", "method": {"name": "r²SCAN", "program": "dft", "known_error": "On alloys and other crystals with few anions or none in our tests, it missed measured formation enthalpies by 0.05 eV per atom and volumes by 1.5% on average."}, "notes": ["A learned potential took the relaxation's first steps, and DFT finished it. No distortion of lower symmetry was looked for, except any that an order of spins or orbitals brings, so the crystal may be unstable against one.", "The values with spin–orbit coupling rest on a further run, with no atom moved. All the others leave it out.", "The hull is built from a list of measured and predicted phases of these elements, in the same method. Most of those were relaxed by a learned potential and then loosely by DFT, which in a few left the potential's cell as it was.", "In our tests the cohesive energies of 22 transition metals missed by 0.4 eV per atom on average, and a compound carries its elements' errors in proportion.", "The states at the Fermi level are averaged over about 0.1 eV.", "Our list of phases has no other structure of this formula, so none was compared.", "r²SCAN puts grey tin, the reference for Sn, about 0.1 eV per atom too far below white tin, the metal (against the real difference in Mehl et al., arXiv:2010.07168). So a metal's formation energy can be about 0.1 eV too high for each Sn atom, as our fit to measured intermetallics also finds, with a wide scatter. That changes its energy above the hull only where elemental Sn is a competing phase."], "values": {"formation_energy_eV_per_atom": -0.534, "energy_above_hull_meV_per_atom": 4, "cohesive_energy_eV_per_atom": 4.68, "band_gap_eV": 0.0, "states_at_fermi_level_per_eV_per_atom": 0.57, "unenhanced_sommerfeld_coefficient_mJ_per_K2_per_mol_of_atoms": 1.34, "density_g_per_cm3": 7.8, "volume_Å3_per_atom": 14.97, "magnetic_order": "none", "formation_energy_with_spin_orbit_eV_per_atom": -0.532, "band_gap_with_spin_orbit_eV": 0.0, "states_at_fermi_level_with_spin_orbit_per_eV_per_atom": 0.57, "dimensions_of_bonding": 3, "is_polar": false, "nearest_neighbours_Å": {"Ni–Sn": 2.69, "Sc–Ni": 2.69}, "neighbours": {"Sc": "8 Ni at 2.69 Å and 6 Sn at 3.10 Å", "Ni": "4 Sc at 2.69 Å, 4 Sn at 2.69 Å and 6 Ni at 3.10 Å", "Sn": "8 Ni at 2.69 Å and 6 Sc at 3.10 Å"}, "lowest_mixture_of_other_formulas": [{"formula": "Sc2Ni3Sn2", "space_group": "R3m", "share_of_atoms": 0.7, "formation_energy_eV_per_atom": -0.606, "structure_is_by_analogy": true}, {"formula": "ScNi4Sn", "space_group": "F-43m", "share_of_atoms": 0.3, "formation_energy_eV_per_atom": -0.379, "structure_is_from": "the Materials Project"}], "energy_above_that_mixture_meV_per_atom": 4}, "measured": ["Measured at an unlisted temperature: a = 6.228 Å (Izvestiya Akademii Nauk SSSR, Neorganicheskie Materialy 25, 597, 1989; COD 1522180). The relaxed volume is 0.9% smaller.", "Measured: volume 15.10 Å³/atom (diffraction)."], "structure": {"cell": {"a": 6.21}, "sites": [["Sc", "4a", 0, 0, 0], ["Ni", "8c", 0.25, 0.25, 0.25], ["Sn", "4b", 0.5, 0.5, 0.5]], "relaxed_in": "r²SCAN", "before_relaxation": {"source": "a measured one from the Crystallography Open Database", "space_group": "Fm-3m", "cell": {"a": 6.228}, "sites": [["Sc", "4a", 0, 0, 0], ["Ni", "8c", 0.25, 0.25, 0.25], ["Sn", "4b", 0.5, 0.5, 0.5]]}}, "notes_on_the_results": {"notes": ["The formation energy is relative to hcp Sc (ferromagnetic in r²SCAN, unlike the real metal; the moments lower it by about 40 meV per atom), ferromagnetic fcc Ni and grey Sn.", "The relaxed crystal is itself among the listed phases, one from the Materials Project, and the Materials Project or the COD lists a sample in its space group.", "No lower state came from starting with parallel or opposed spins."]}, "run_times": {"relaxation_and_ground_state": ["r²SCAN single point, 10 runs: from 2 s (4 atoms, 8×8×8 k-mesh, spin-polarised, light settings) to 44 s (8 atoms, 256 k-points, spin-polarised, light settings) on 4 vCPUs, summing to 2.4 min.", "r²SCAN relaxation, 2 runs (4 atoms, 4 steps): 11 s (9×9×9 k-mesh) and 71 s (15×15×15 k-mesh) on 4 vCPUs.", "r²SCAN single point with band energies (4 atoms, 9×9×9 k-mesh, bands at 132 k-points): 7 s on 4 vCPUs (AMD EPYC).", "r²SCAN single point with density of states (4 atoms, 13×13×13 k-mesh): 6 s on 4 vCPUs (AMD EPYC).", "r²SCAN+SOC single point with density of states (4 atoms, 13×13×13 k-mesh): 8 s on 16 vCPUs (AMD EPYC).", "Together these used 18 vCPU-minutes."]}}